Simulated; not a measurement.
{"formula": "Sr6Pd2Pt", "space_group": "Pnnm", "property": "relaxed structure and formation energy", "method": {"name": "r²SCAN", "program": "our DFT code", "known_error": "On alloys and other crystals with few anions or none in our tests, it missed measured formation enthalpies by 0.05 eV per atom and volumes by 1.5% on average. Its competing phases and elements may have used any of our builds. Put on one zero, their energies agreed within 0.13 meV per atom in nine of ten, but about one magnetic run in fifty ended in another state."}, "notes": ["A learned potential took the relaxation's first steps, and DFT finished it. No distortion of lower symmetry was looked for, except any that an order of spins or orbitals brings, so the crystal may be unstable against one.", "The values with spin–orbit coupling rest on a further run, with no atom moved. All the others leave it out. In our tests on six compounds, our DFT code and VASP differed by 0.01 eV per atom on average in the coupling's effect on the formation energy.", "The hull is built from a list of measured and predicted phases of these elements, in the same method. Most of those were relaxed by a learned potential and then loosely by DFT, which in a few left the potential's cell as it was.", "In our tests the cohesive energies of 22 transition metals missed by 0.4 eV per atom on average, and a compound carries its elements' errors in proportion.", "The states at the Fermi level are averaged over about 0.1 eV.", "A label such as Sr1 counts that element's sites, in the structure's order.", "The formation energy is relative to fcc Sr (ferromagnetic in r²SCAN, unlike the real metal; the moments lower that metal by about 8 meV per Sr atom), fcc Pd (ferromagnetic in r²SCAN, unlike the real metal; the moments lower that metal by about 10 meV per Pd atom) and fcc Pt.", "Our list of phases has no other structure of this formula, so none was compared."], "structure": {"cell": {"a": 7.16, "b": 7.574, "c": 12.871}, "sites": [["Sr", "4g", 0.2249, 0.1692, 0], ["Sr", "8h", 0.2417, 0.6665, 0.1644], ["Pd", "4e", 0, 0, 0.177], ["Pt", "2c", 0, 0.5, 0]], "relaxed_in": "r²SCAN", "before_relaxation": {"source": "a calculated one from the Alexandria database", "space_group": "Pnnm", "cell": {"a": 7.127, "b": 7.617, "c": 12.959}, "sites": [["Sr", "4g", 0.2277, 0.1692, 0], ["Sr", "8h", 0.2428, 0.6672, 0.1641], ["Pd", "4e", 0, 0, 0.176], ["Pt", "2c", 0, 0.5, 0]]}}, "values": {"formation_energy_eV_per_atom": -0.513, "energy_above_hull_meV_per_atom": 40, "cohesive_energy_eV_per_atom": 3.25, "band_gap_eV": 0.0, "states_at_fermi_level_per_eV_per_atom": 0.4, "unenhanced_sommerfeld_coefficient_mJ_per_K2_per_mol_of_atoms": 0.93, "density_g_per_cm3": 4.44, "volume_Å3_per_atom": 38.78, "magnetic_order": "none", "formation_energy_with_spin_orbit_eV_per_atom": -0.492, "band_gap_with_spin_orbit_eV": 0.0, "states_at_fermi_level_with_spin_orbit_per_eV_per_atom": 0.4, "dimensions_of_bonding": 3, "is_polar": false, "nearest_neighbours_Å": {"Sr–Pt": 2.98, "Sr–Pd": 3.03}, "neighbours": {"Sr1": "1 Pt at 2.98 Å and 2 Pd at 3.07 Å", "Sr2": "1 Pt at 3.01 Å and 2 Pd at 3.03 and 3.07 Å", "Pd": "6 Sr (2 at 3.03 and 4 at 3.07 Å) [octahedron, angles 84 to 95°]", "Pt": "6 Sr (2 at 2.98 and 4 at 3.01 Å) [octahedron]"}, "lowest_mixture_of_other_formulas": [{"formula": "Sr3Pd2", "space_group": "R-3", "share_of_atoms": 0.556, "formation_energy_eV_per_atom": -0.538, "structure_is_by_analogy": true}, {"formula": "Sr3Pt", "space_group": "P6_322", "share_of_atoms": 0.444, "formation_energy_eV_per_atom": -0.571, "structure_is_from": "OQMD"}], "energy_above_that_mixture_meV_per_atom": 40}, "notes_on_the_results": {"notes": ["No lower state came from starting with parallel spins."]}, "run_times": {"relaxation_and_ground_state": ["The learned potential PET-MAD, first guess at the structure, which DFT may not use (18 atoms): 14 s on 4 vCPUs (AMD EPYC).", "Our DFT code, r²SCAN single point, 2 runs (18 atoms): 37 s (48 k-points, light settings) and 4.0 min (18 k-points, spin-polarised) on 4 vCPUs (Intel Xeon).", "Our DFT code, r²SCAN single point, 2 runs (18 atoms, 48 k-points, spin-polarised, light settings): 23 s each on 16 vCPUs (Intel Xeon).", "Our DFT code, r²SCAN relaxation, 2 runs (18 atoms): 40 s (72 k-points, 4 steps) and 42 s (144 k-points, 2 steps) on 16 vCPUs.", "Our DFT code, r²SCAN single point with band energies (18 atoms, 64 k-points, bands at 92 k-points): 45 s on 16 vCPUs (Intel Xeon).", "Our DFT code, r²SCAN single point with density of states (18 atoms, 32 k-points, 256-point k-mesh for the density of states): 25 s on 16 vCPUs (Intel Xeon).", "Our DFT code, r²SCAN+SOC single point with density of states (18 atoms, 32 k-points, 256-point k-mesh for the density of states): 2.5 min on 16 vCPUs (Intel Xeon).", "Together these used 1.9 vCPU-hours."]}}